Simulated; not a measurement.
{"formula": "Sr2Ni3IrSb4", "space_group": "P-4m2", "property": "Bader charges", "method": {"name": "r²SCAN, with Bader's analysis of the density", "program": "our DFT code", "known_error": "In our tests on over 100 crystals, our DFT code's and VASP's mean charges of an element differed by 0.01 e in the median, and by about 0.3 e at most, in perchlorates, where our DFT code's match a calculation with all the electrons."}, "notes": ["Sites are numbered by element in the order of the structure's list, and are given only where an element's atoms differ by 0.05 e or more.", "A Bader charge is not an oxidation state: in a salt it's usually smaller, and in an alloy it also counts how the atoms share the space.", "Our own script averages the atoms' charges, and gives any maximum of the density on a bond between two like atoms of a non-metal or metalloid to those atoms.", "Electrons between the atoms, as in an electride, count as an atom's unless the density has a maximum there.", "The values leave out spin–orbit coupling."], "caution": "The crystal's structure or ground state is in some doubt; see the notes after the results.", "structure": {"cell": {"a": 4.522, "c": 10.275}, "sites": [["Sr", "2g", 0, 0.5, 0.2458], ["Ni", "1a", 0, 0, 0], ["Ni", "2g", 0, 0.5, 0.6201], ["Ir", "1b", 0.5, 0.5, 0], ["Sb", "1c", 0.5, 0.5, 0.5], ["Sb", "1d", 0, 0, 0.5], ["Sb", "2g", 0, 0.5, 0.8691]], "relaxed_in": "r²SCAN", "starting_structure": "a calculated one from the Alexandria database"}, "values": {"mean_charges_e": {"Sr": 1.4, "Ni": -0.33, "Ir": -1.06, "Sb": -0.18}, "charges_of_unlike_sites_e": {"Ni1": -0.15, "Ni2": -0.42, "Sb1": -0.22, "Sb2": -0.22, "Sb3": -0.15}, "mean_basin_volumes_Å3": {"Sr": 18.3, "Ni": 16.1, "Ir": 24.5, "Sb": 25.2}}, "ground_state": {"method": "r²SCAN", "program": "our DFT code", "energy_above_hull_meV_per_atom": 47, "magnetic_order": "ferromagnetic", "kind_of_order_is_decided_in_this_method": false}, "notes_on_the_results": {"notes": ["The remaining notes are on the crystal's structure and ground state.", "The magnetic order is undecided, since the lowest states are too close to rank with confidence. DFT often gives a metal weak moments that the real one lacks, so this one's may not be real."]}, "run_times": {"this_property": ["Our DFT code, r²SCAN single point with Bader charges (10 atoms, 432 k-points, spin-polarised): 81 s on 16 vCPUs (AMD EPYC)."]}}